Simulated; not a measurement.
{"series": "Fluorite oxides with 3 Cd on cation sites and 3 anion vacancies, in a cell of 32 formula units, stress-free", "what_changes": "the host", "about": "These values are gathered from the members' own records, and the series may have further members that aren't given here. A pair of members is compared in the methods that have both. The methods disagree on it if two put it in opposite orders, each by more than any stated margin, and it's otherwise too close to tell if one is within that margin. Signs are counted likewise. A percentage is null where the mean size is within the margin. Agreement between methods doesn't show that they're right.", "quantities": [{"quantity": "the monoclinic (P2₁/c) phase's energy over the polar phase's, in meV per formula unit"}, {"quantity": "the tetragonal (P4₂/nmc) phase's energy over the polar phase's, in meV per formula unit"}, {"quantity": "the polar phase's gap, in eV", "methods_and_checks": ["DFT, from structures that the learned potential PET-MAD proposed. Each semilocal functional has its own relaxations, and any other method is a single point on those of r²SCAN+rVV10. The gap counts a defect's level. The nearest checks against measurements follow. The HSE06 gap, against a film of Hf0.5Zr0.5O2: 6% too high on 1 value (mark 10%). This met our marks."], "members": [{"member": "Hf0.5Zr0.5O2", "note": "The polar phase isn't kept in LDA. Its own record lists a doubt. The cell that is listed as the polar phase is strongly distorted, and lies 34% of the way to the tetragonal phase. Of two searches for the stress-free polar phase, before any neutral vacancy was added, the less distorted cell was kept, which lay 34% of the way to another phase or variant. The other, at 39%, was 5 meV per formula unit lower in r²SCAN+rVV10.", "r²SCAN+rVV10": 3.75, "r²SCAN": 3.8, "PBEsol": 3.31, "HSE06": 4.85}, {"member": "HfO2", "r²SCAN+rVV10": 3.36, "r²SCAN": 3.41, "PBEsol": 2.91, "LDA": 2.91, "HSE06": 4.45}, {"member": "ZrO2", "note": "The polar phase isn't kept in LDA. Its own record lists a doubt. The cell that is listed as the polar phase is strongly distorted, and lies 31% of the way to the tetragonal phase.", "r²SCAN+rVV10": 3.78, "r²SCAN": 3.8, "PBEsol": 3.33, "HSE06": 4.88}], "agreement": {"margin": 0.03, "all methods": {"on_each_member's_sign": {"agree": 3, "disagree": 0}, "on_each_pair's_order": {"agree": 2, "disagree": 0, "too_close_to_tell": 1}}, "r²SCAN against r²SCAN+rVV10": {"on_each_member's_sign": {"agree": 3, "disagree": 0}, "on_each_pair's_order": {"agree": 2, "disagree": 0, "too_close_to_tell": 1}, "mean_difference": 0.04, "mean_absolute_difference_as_percent_of_the_mean_size": 1.1, "mean_absolute_difference_in_changes_between_members_as_percent_of_their_mean_size": 7.1}, "PBEsol against r²SCAN+rVV10": {"on_each_member's_sign": {"agree": 3, "disagree": 0}, "on_each_pair's_order": {"agree": 2, "disagree": 0, "too_close_to_tell": 1}, "mean_difference": -0.447, "mean_absolute_difference_as_percent_of_the_mean_size": 12.3, "mean_absolute_difference_in_changes_between_members_as_percent_of_their_mean_size": 2.4}, "HSE06 against r²SCAN+rVV10": {"on_each_member's_sign": {"agree": 3, "disagree": 0}, "on_each_pair's_order": {"agree": 2, "disagree": 0, "too_close_to_tell": 1}, "mean_difference": 1.1, "mean_absolute_difference_as_percent_of_the_mean_size": 30.2, "mean_absolute_difference_in_changes_between_members_as_percent_of_their_mean_size": 2.4}}}, {"quantity": "the barrier to uniform reversal across the cation planes, in meV per formula unit"}, {"quantity": "the barrier on the lowest free path found, in meV per formula unit"}, {"quantity": "the polarisation that reverses across the cation planes, in μC/cm²", "methods_and_checks": ["DFT, from structures that the learned potential PET-MAD proposed. Each semilocal functional has its own relaxations, and any other method is a single point on those of r²SCAN+rVV10. The nearest checks against measurements follow, for r²SCAN+rVV10. The polarisation by the tetragonal route, against spontaneous ones inferred from Y-doped HfO2 films: 12% off on 3 values (mark 20%). This met our marks. That polarisation, against √3 times the remanent one of (111) HfO2 films with Ce, Y or Zr: 2.1 times as large on 5 values (mark 20%); the changes are 46% off; 2 of 2 go the right way. This missed our marks. A remanent value counts only the part of a film that is polar and switches."], "members": [{"member": "Hf0.5Zr0.5O2", "note": "The polar phase isn't kept in LDA. Its own record lists a doubt. The cell that is listed as the polar phase is strongly distorted, and lies 34% of the way to the tetragonal phase. Of two searches for the stress-free polar phase, before any neutral vacancy was added, the less distorted cell was kept, which lay 34% of the way to another phase or variant. The other, at 39%, was 5 meV per formula unit lower in r²SCAN+rVV10.", "r²SCAN": 72.4, "PBEsol": 71.7}, {"member": "HfO2", "note": "Its own record lists a doubt. On the route across the cation planes, in r²SCAN+rVV10, r²SCAN, PBEsol and LDA, an atom ends on another site than its own, as when it fills a vacancy. That hop is part of the route's energies and of the charge that it moves.", "r²SCAN+rVV10": 69.0, "r²SCAN": 69.8, "PBEsol": 69.3, "LDA": 69.6}, {"member": "ZrO2", "note": "No value, as the reversed state distorted past our own limits for counting it as that phase, or changed its variant."}]}]}